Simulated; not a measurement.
{"formula": "Ba2PdGe6", "space_group": "P-3m1", "property": "optical response and colour of a metal", "method": {"name": "r²SCAN", "program": "dft", "known_error": "In our tests on 21 metals, its reflectance near 633 nm missed the measured one by 4 percentage points in the median, but by 19 to 28 in copper, TiN and AuAl₂, and in an earlier test by 38 in VN."}, "notes": ["The spectrum is that of independent particles, without local fields or spin–orbit coupling. The free electrons' damping isn't calculated, but taken as 0.1 eV. The transitions between bands are smeared by 0.1 eV, and their lifetimes, which would smooth peaks and dips, are left out.", "A reflectance is a flat surface's at normal incidence, and the colour is that of its mirror reflection in daylight. They and ε are means over polarisations. The film is free-standing and has that mean ε, and the sunlight is AM1.5G. The sphere is far smaller than the wavelength, and a value for a range is a mean over photon energy. The dip is the lowest clear local minimum from 390 to 750 nm, and its place is only rough.", "The lowest plasmon is taken as the first energy at which ε₁ rises through zero with an ε₂ under 2, or under 5 if that zero is sharp. The strongest peak of energy loss can lie far higher. Over 8 eV ε₁ often grazes zero, so the plasmon can be many eV wide, and another zero could have counted. Its energy hasn't been tested against measurement."], "structure": {"cell": {"a": 6.71, "c": 5.606}, "sites": [["Ba", "2d", "1/3", "2/3", 0.1705], ["Pd", "1a", 0, 0, 0], ["Ge", "6i", 0.1512, 0.8488, 0.6671]], "relaxed_in": "r²SCAN", "starting_structure": "a calculated one from the Alexandria database"}, "values": {"unscreened_plasma_energy_of_free_electrons_eV": 3.3, "least_unscreened_plasma_energy_over_polarisations_eV": 3.08, "polarisation_of_plasmon_and_onset": "none, as they are those of the mean ε", "lowest_plasmon_eV": 12.49, "interband_onset_eV": null, "reflectance_percent": {"450 nm": 47, "550 nm": 50, "633 nm": 51, "650 nm": 52}, "permittivity_at_633_nm": {"ε1": 1.6, "ε2": 19}, "dip_in_reflectance": {"wavelength_nm": 490, "reflectance_percent": 45}, "interband_ε2": {"0.5 eV": 18, "0.75 eV": 21, "1 eV": 24, "1.25 eV": 24, "1.5 eV": 27, "2 eV": 18, "3 eV": 14, "5 eV": 8.6}, "colour_CIELAB": {"L*": 76, "a*": 1, "b*": 3, "C*": 3}, "sunlight_absorbed_by_an_opaque_piece_percent": 48, "daylight_through_a_10_nm_film_percent": 27, "width_of_hyperbolic_range_eV": 0.0, "absorption_of_a_small_sphere_in_water_um2_per_um3": {"400 to 700 nm": 15, "700 to 1350 nm": 4.5}, "mean_interband_ε2_from_800_to_2500_nm": 23}, "ground_state": {"method": "r²SCAN", "program": "dft", "energy_above_hull_meV_per_atom": 69, "magnetic_order": "none"}, "notes_on_the_results": {"notes": ["The free electrons' plasma energy is 3.30 eV (3.4 across c and 3.1 along c). The mean ε₁ first rises through zero at 0.57 eV, but with an ε₂ of 24 that is too damped to count as a plasmon. The lowest zero that is sharp, or has little loss, is the plasmon at 12.49 eV.", "Up to 8 eV, the mean ε₂ of the transitions between bands has a local peak of 27 at 1.5 eV. It is already over 1 at 0.3 eV, the lowest energy that is looked at, so no onset is given. A clear window, in which it stays under 1 just above the plasmon, is looked for only where the plasmon lies under 5 eV.", "At 633 nm, depending on the polarisation, it reflects 52% across c and 49% along c, a contrast of 3 points.", "The absorption of a small sphere of it in water has no strong, clear peak between 0.5 and 5 eV, but rises to 62 μm² per μm³ by 5 eV. The sphere's plasmon needs ε₁ near −3.5 and a small ε₂.", "From 2.79 eV to 3.77 eV, ε₁ is negative for one polarisation and positive for another, and that is the widest of several such stretches. But to count as hyperbolic it has to be larger in size than ε₂ in both, and no such range is 0.05 eV wide. Within that stretch it comes nearest at 3.36 eV, where ε is −2.1 + 13i across c and 4.1 + 17i along c."]}, "run_times": {"this_property": ["r²SCAN single point with independent-particle optics (9 atoms, 384 k-points, 139 bands, k·p interpolation between the k-points): 1.7 min on 4 vCPUs (Intel Xeon)."]}}